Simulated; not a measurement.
{"formula": "NdSmBr3", "space_group": "C2/m", "property": "effective masses", "method": {"name": "r²SCAN+rVV10 without spin–orbit coupling or phonons, as the bare bands' conductivity masses, averaged over each edge's carriers at 300 K", "program": "Our DFT code and BoltzTraP2 26.3.1", "known_error": "We have no test with 4f electrons in the core, and in our tests against HSE06 with spin–orbit coupling, r²SCAN's mean masses were 8% off for the electrons of 12 semiconductors and 13% off for the holes of nine, which were mostly too light."}, "notes": ["A carrier's mass is the harmonic mean over directions.", "The distance to the next band is the least at one k-point, among the states within 0.1 eV of the edge.", "Real 4f levels, which are left out, can lie within the gap, and then take the place of a band edge.", "Coordinates of k are in the reciprocal axes of the conventional cell.", "The remaining notes are on the crystal's structure and ground state.", "Nd and Sm are calculated as trivalent, with their 4f electrons held in the core, so those moments and levels are left out. Their PAW files are pslibrary's, regenerated with an added f projector that was set by agreement with VASP."], "caution": "The crystal's structure or ground state is in some doubt; see the notes after the results.", "structure": {"cell": {"a": 16.201, "b": 4.039, "c": 10.862, "beta": 118.04}, "sites": [["Nd", "4i", 0.1375, 0, 0.2912], ["Sm", "4i", 0.4135, 0, 0.0507], ["Br", "4i", 0.0509, 0, 0.7325], ["Br", "4i", 0.2306, 0, 0.1174], ["Br", "4i", 0.3458, 0, 0.4872]], "relaxed_in": "r²SCAN+rVV10", "starting_structure": "a calculated one from the Alexandria database"}, "values": {"electron_mass_mₑ": 1.6, "electron_masses_by_direction_mₑ": {"along b": 0.82, "at 13° from c": 1.9, "at 13° from the normal to the bc plane": 8.2}, "electron_density_of_states_mass_mₑ": 4.4, "effective_density_of_conduction_states_at_300_K_per_cm3": 2.3e+20, "conduction_bottom_at": "zone-boundary point k = (0, 0, 0.5)", "distance_to_the_next_conduction_band_eV": 0.04, "hole_mass_mₑ": 2.8, "hole_masses_by_direction_mₑ": {"along b": 1.8, "at 9° from a": 2.4, "at 9° from the normal to the ab plane": 9.7}, "hole_density_of_states_mass_mₑ": 4.2, "effective_density_of_valence_states_at_300_K_per_cm3": 2.1e+20, "valence_top_at": "near k = (0.02, 0.37, 0.48)", "distance_to_the_next_valence_band_eV": 0.21}, "ground_state": {"method": "r²SCAN+rVV10", "program": "our DFT code", "energy_above_hull_meV_per_atom": 0, "magnetic_order_without_4f_moments": "none"}, "notes_on_the_results": {"notes": ["The remaining notes are on the crystal's structure and ground state.", "The crystal's strongest bonds, judged by their lengths, formed layers before its relaxation, and now form a three-dimensional network.", "Sm's empty 4f level may really lie below the conduction band, and narrow the gap. Sm is really divalent in salts such as its diiodide, but is held trivalent here. This crystal's salt-forming anions can't take three electrons from each Sm, so it may really hold Sm²⁺, with another gap, volume and energy, or lie above a mixture that does. Nd is really divalent in salts such as its diiodide, but is held trivalent here. This crystal's salt-forming anions can't take three electrons from each Nd, so it may really hold Nd²⁺, with another gap, volume and energy, or lie above a mixture that does."]}, "run_times": {"this_property": ["Our DFT code, r²SCAN+rVV10 single point with band energies, 5 runs (10 atoms, 81 k-points): from 8 s (bands at 58 k-points) to 23 s (bands at 320 k-points) on 16 vCPUs (Intel Xeon), summing to 85 s.", "Our DFT code, r²SCAN+rVV10 single point with band energies (10 atoms, 81 k-points, bands at 2 k-points): 25 s on 4 vCPUs (Intel Xeon).", "BoltzTraP2, band interpolation and Boltzmann transport (10 atoms, 5 bands, 558 irreducible k-points): 5 s on 4 vCPUs (AMD EPYC).", "Together these used 25 vCPU-minutes."]}}